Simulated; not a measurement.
{"formula": "BiVO3", "space_group": "P2_1/c", "property": "band gap and magnetic moments under pressure", "method": {"name": "r²SCAN+U (U = 1 eV on V), from cells of slightly less and more volume with the shape and atoms relaxed, at 0 K", "program": "dft", "known_error": "In our tests of r²SCAN on nine mostly stiff crystals without moments, the gap's dE/d ln V was on average 1.0 eV from the measured one and its dE/dP 7 meV per GPa, though a soft crystal's error per GPa can be many times that, and those tests say nothing of a magnet's slopes."}, "notes": ["The slopes leave out spin–orbit coupling, which can change them.", "The remaining notes are on the crystal's structure and ground state.", "In our tests on oxides, the gap in r²SCAN with a U missed measured ones by 0.5 eV on average, and was about as often too wide as too narrow.", "r²SCAN+U can choose the wrong magnetic order, or give one to a crystal that really has none.", "With a U, an order of the d orbitals can distort a crystal far more than it really does."], "caution": "Some of these results are doubtful; see the notes after them.", "values": {"gap_slope_with_pressure_meV_per_GPa": null, "gap_slope_with_log_volume_eV": null, "least_direct_gap_slope_with_log_volume_eV": 1.73, "log_moment_slope_with_log_volume": 0.24, "hydrostatic_bulk_modulus_GPa": 178}, "measured": ["Measured on VBiO3 (Pm-3m): bulk modulus 165 GPa (synchrotron powder XRD on decompression in a diamond anvil cell)."], "structure": {"cell": {"a": 5.436, "b": 5.613, "c": 9.547, "beta": 124.39}, "sites": [["Bi", "4e", 0.2383, 0.0453, 0.7451], ["V", "2a", 0, 0, 0], ["V", "2d", 0.5, 0, 0.5], ["O", "4e", 0.1417, 0.2005, 0.4566], ["O", "4e", 0.2569, 0.7024, 0.4539], ["O", "4e", 0.3513, 0.0267, 0.2553]], "relaxed_in": "r²SCAN+U (U = 1 eV on V)", "starting_structure": "a calculated one from the Materials Project"}, "ground_state": {"method": "r²SCAN+U", "program": "dft", "energy_above_hull_meV_per_atom": 57, "band_gap_eV": 1.07, "band_gap_with_spin_orbit_eV": 0.98, "magnetic_order": "antiferromagnetic"}, "notes_on_the_results": {"notes": ["With 2% less and more volume (steps of 0.02 in ln V), and the shape and atoms relaxed, in the same magnetic order, the pressure changes by +3.77 and −3.36 GPa, which is a bulk modulus of 178 GPa. Each 1% of volume changes a by 0.35%, b by 0.32% and c by 0.36%, and the angles too.", "The r²SCAN+U gap changes by −36 meV when squeezed and by +24 meV when stretched. Those make no single slope. The squeezed side alone gives a dE/d ln V of 1.78 eV and the stretched side 1.19, and neither counts as a result.", "The least direct gap changes by −33 meV when squeezed and by +36 meV when stretched, so its dE/d ln V is 1.73 eV and its dE/dP is −9.7 meV per GPa.", "The integral of the spin density's size, which is 0.41 μB per atom, changes by −0.46% when squeezed and by +0.48% when stretched, so d ln m/d ln V is 0.24.", "The remaining notes are on the crystal's structure and ground state.", "The crystal's relaxation began in space group Pnma with 20 atoms in the primitive cell, and didn't keep that symmetry.", "Another structure of this formula, one built by analogy with a form of BiCrO₃, in space group C2/c, lies 9 meV per atom below the crystal."]}, "run_times": {"this_property": ["r²SCAN+U relaxation in a fixed cell, 9 runs (20 atoms, 160 k-points, spin-polarised): from 30 s (1 step) to 2.5 min (7 steps) on 16 vCPUs (AMD EPYC), summing to 18 min.", "r²SCAN+U single point with band energies, 3 runs (20 atoms, 160 k-points, spin-polarised): from 32 s to 55 s (both of those: bands at 64 k-points) on 16 vCPUs (AMD EPYC), summing to 2.1 min.", "Together these used 5.4 vCPU-hours."]}}